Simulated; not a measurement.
{"formula": "Ta4AuSiC2", "space_group": "P-6m2", "property": "plasma frequency and Fermi velocity", "method": {"name": "r²SCAN", "program": "The DFT code and BoltzTraP2 26.3.1", "known_error": "In our tests on 28 metals, its plasma frequencies missed the measured ones by 13% in the median and were mostly too high, most of all in the magnets Fe and FeSn, at 1.7 and 2.6 times the measured."}, "notes": ["BoltzTraP2 interpolated the bands from 132 irreducible k-points. The sums over the Fermi surface are at 300 K, without spin–orbit coupling. The plasma frequency is Drude's, unscreened. All electrons are taken to have one mean free path λ, which isn't calculated. Correlations that make electrons heavier are left out."], "structure": {"cell": {"a": 3.201, "c": 12.862}, "sites": [["Ta", "2g", 0, 0, 0.3545], ["Ta", "2h", "1/3", "2/3", 0.1717], ["Au", "1a", 0, 0, 0], ["Si", "1d", "1/3", "2/3", 0.5], ["C", "2i", "2/3", "1/3", 0.2602]], "relaxed_in": "r²SCAN", "starting_structure": "a calculated one from the Open Quantum Materials Database"}, "values": {"plasma_frequency_eV": 3.7, "rms_fermi_velocity_1e5_m_per_s": 4.52, "resistivity_times_mean_free_path_1e-16_ohm_m2": 17.9, "lowest_plasma_frequency_eV": 2.92, "highest_plasma_frequency_eV": 4.03, "resistivity_times_mean_free_path_along_best_axis_1e-16_ohm_m2": 14.8, "resistivity_times_mean_free_path_along_worst_axis_1e-16_ohm_m2": 30.1}, "ground_state": {"method": "r²SCAN", "program": "dft", "energy_above_hull_meV_per_atom": 91, "magnetic_order": "none"}, "notes_on_the_results": {"notes": ["The plasma frequency is 4.03 eV in the ab plane and 2.92 along c, with a root mean square of 3.70. On their own k-mesh, these sums have 0.37 states per eV and atom at the Fermi level.", "The resistivity times λ is 14.8 × 10⁻¹⁶ Ω m² in the ab plane and 30.1 along c, with a harmonic mean of 17.9."]}, "run_times": {"this_property": ["r²SCAN single point with band energies, 2 runs (8 atoms, 432 k-points): 24 s (bands at 81 k-points) and 33 s (bands at 132 k-points) on 4 vCPUs (Intel Xeon).", "r²SCAN single point with band energies (8 atoms, 432 k-points, bands at 320 k-points): 8 s on 16 vCPUs (AMD EPYC).", "BoltzTraP2, band interpolation and Boltzmann transport, 2 runs (8 atoms, 6 bands): 5 s (81 irreducible k-points) and 5 s (132 irreducible k-points) on 4 vCPUs (AMD EPYC).", "Together these used 6.6 vCPU-minutes."]}}